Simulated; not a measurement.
{"formula": "Er5Si4", "space_group": "Pnma", "property": "magnetic ground state among collinear orders", "method": {"name": "r²SCAN", "program": "our DFT code", "known_error": "On metals with no moment on V to Ni or in an f shell in our tests, it told rightly whether a magnet has a net moment or is an antiferromagnet in 4 of 7, gave moments to 7 of 18 that have no magnetic order, and made weak magnets' moments several times too large. Its competing phases and elements may have used any of our builds. Put on one zero, their energies agreed within 0.13 meV per atom in nine of ten, but about one magnetic run in fifty ended in another state."}, "notes": ["The moments are spins alone, and a site's is that within a sphere whose radius is about 0.4 of its atom's shortest bond.", "A label such as Er1 counts that element's sites, in the structure's order.", "The polarisation is averaged over about 0.1 eV.", "Er is calculated as trivalent, with its 4f electrons held in the core, so their moment and levels are left out. Its PAW file is pslibrary's, regenerated with an added f projector that was set by agreement with VASP."], "caution": "Some of these results are doubtful; see the notes after them.", "values": {"magnetic_order_without_4f_moments": "ferromagnetic", "kind_of_order_is_decided_in_this_method": false, "net_moment_without_4f_moments_μB_per_formula_unit": 1.07, "magnetisation_without_4f_moments_T": 0.062, "site_moments_without_4f_moments_μB": {"Er1": 0.08, "Er2": 0.09, "Er3": 0.06}, "spin_polarisation_at_fermi_level_percent_without_4f_moments": 19, "list_of_orders": [{"order": "parallel spins", "energy_meV_per_magnetic_atom": 0}, {"order": "no moments", "energy_meV_per_magnetic_atom": 3.6}]}, "structure": {"cell": {"a": 7.345, "b": 14.392, "c": 7.592}, "sites": [["Er", "4c", 0.1469, 0.25, 0.0099], ["Er", "8d", 0.0289, 0.5988, 0.6828], ["Er", "8d", 0.1833, 0.6232, 0.1788], ["Si", "4c", 0.0189, 0.25, 0.6047], ["Si", "4c", 0.2659, 0.25, 0.3708], ["Si", "8d", 0.1458, 0.0404, 0.9721]], "relaxed_in": "r²SCAN", "starting_structure": "a measured one from the Crystallography Open Database"}, "ground_state": {"method": "r²SCAN", "program": "our DFT code", "energy_above_hull_meV_per_atom": 21}, "notes_on_the_results": {"notes": ["By their coarse meshes of k-points, the list's energies can be several meV off.", "Its only moments lie outside the 4f shells of Er. The real crystal's order would be set by the 4f moments, which are left out.", "The magnetic order is undecided, since the lowest states are too close to rank with confidence. One of them has no moments, and the values are for another. DFT often gives a metal weak moments, outside its 4f shells, that the real one lacks, so this one's may not be real. In the real crystal, ordered 4f spins can induce such weak moments, and set their order.", "No state is clearly lower than this one, of those found from eight collinear starts. The list's distances and energies, per Er, are from rougher runs with fewer k-points, on the structure relaxed from parallel spins. With the full k-points, and relaxed only where that promised a gain, the best other state lies 2.8 meV per Er higher. One rougher run, whose opposed spins are slight within the atomic spheres, ended 1.2 meV per Er above parallel spins, and isn't counted among the other states."]}}